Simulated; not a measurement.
{"material": "amorphous Ni₆₉Si₁₉Mg₁₂", "nominal_atomic_percent": {"Mg": 12.0, "Ni": 69.0, "Si": 19.0}, "how_its_cells_were_made": "The learned potential PET-MAD-S 1.6 cooled 6 melts of about 100 atoms (starting temperature 1800 to 1900 K) at 20 to 21 K/ps, with its pressure corrected to DFT's, to 45% of their starting temperature, and then to 300 K in a few ps. VASP, in r²SCAN at one k-point, without spin, then relaxed each glass's atoms and volume at 0 K. So fast a quench leaves more disorder than a real glass has, and the composition may really crystallise or unmix.", "cell": "Number 1 of 6. One cell's values scatter about the glass's.", "atoms_in_the_cell": {"Mg": 12, "Ni": 69, "Si": 19}, "structure": {"method": "A learned potential's quench, relaxed in r²SCAN by VASP.", "cubic_cell_side_angstrom": 10.523, "positions_angstrom": {"Mg": [[5.78, 5.79, 1.77], [4.74, 3.91, 10.3], [5.14, 2.76, 7.23], [1.33, 10.25, 1.95], [2.77, 5.44, 8.27], [8.19, 4.98, 3.51], [4.7, 7.2, 6.87], [7.61, 9.88, 4.19], [10.24, 1.27, 8.49], [1.84, 7.14, 1.87], [2.45, 6.48, 5.46], [3.54, 9.7, 8.19]], "Ni": [[8.69, 2.73, 9.93], [1.57, 8.44, 4.03], [7.94, 0.25, 9.29], [1.75, 0.95, 7.06], [8.9, 8.61, 9.07], [9.68, 6.12, 1.72], [7.95, 1.97, 7.58], [0.57, 4.88, 6.14], [9.96, 8.37, 0.83], [10.32, 3.51, 4.03], [5.49, 5.74, 8.66], [10.08, 4.69, 10.13], [3.66, 1.07, 2.59], [0.78, 3.81, 8.33], [2.56, 3.34, 6.73], [6.0, 0.48, 7.95], [6.07, 9.98, 2.06], [7.62, 5.02, 0.07], [4.87, 8.07, 1.24], [3.0, 4.84, 1.97], [6.97, 7.47, 10.4], [0.57, 2.45, 0.21], [1.94, 9.22, 6.21], [10.5, 9.49, 7.42], [0.99, 6.72, 10.08], [1.72, 7.77, 8.0], [6.63, 1.35, 5.5], [4.59, 3.22, 2.35], [4.44, 4.82, 6.12], [8.0, 10.05, 6.86], [9.23, 3.66, 1.57], [2.13, 4.31, 4.25], [2.98, 2.29, 0.65], [4.26, 1.33, 9.31], [10.0, 9.46, 5.04], [0.26, 7.4, 6.0], [5.75, 9.8, 10.12], [8.25, 3.42, 5.69], [7.61, 7.87, 2.3], [10.27, 6.19, 8.07], [6.8, 7.94, 5.79], [3.53, 6.22, 0.09], [1.91, 0.41, 9.91], [2.8, 8.53, 10.32], [5.04, 10.51, 4.18], [6.46, 8.55, 8.14], [9.28, 10.07, 2.49], [6.2, 3.61, 4.41], [3.86, 6.88, 3.34], [0.08, 1.03, 4.11], [6.04, 6.14, 4.51], [4.0, 2.49, 4.64], [3.5, 9.23, 2.72], [8.29, 2.09, 3.57], [1.93, 4.4, 10.46], [0.24, 5.99, 3.99], [8.86, 5.71, 6.06], [1.63, 2.43, 2.63], [3.91, 8.68, 5.08], [7.8, 1.18, 1.19], [7.79, 6.34, 8.22], [9.94, 0.2, 0.19], [6.88, 3.4, 1.7], [7.02, 3.97, 8.57], [5.39, 1.51, 0.91], [3.98, 0.68, 6.26], [2.45, 0.16, 4.43], [8.59, 7.35, 4.47], [10.51, 2.58, 6.34]], "Si": [[9.12, 6.65, 10.12], [6.69, 5.03, 6.49], [10.09, 8.04, 3.07], [6.11, 1.65, 3.12], [2.36, 2.43, 8.91], [1.77, 2.2, 5.0], [4.86, 7.67, 9.56], [8.97, 1.14, 5.65], [3.8, 10.39, 0.67], [9.99, 1.66, 2.03], [8.81, 7.94, 6.85], [5.66, 8.2, 3.51], [4.3, 4.76, 3.91], [6.58, 1.98, 9.63], [5.68, 9.77, 6.21], [7.88, 9.47, 0.66], [0.69, 9.07, 9.56], [0.77, 4.54, 2.12], [9.15, 4.09, 7.79]]}}, "density": {"method": "The volume that VASP's r²SCAN gave after the learned potential's quench.", "known_error": "Against 31 measured amorphous metals it was 3% high on average, and its root-mean-square error in a change was 9%.", "g_per_cm3": 6.95}, "resistivity": {"method": "Calculated by the Kubo–Greenwood formula, in r²SCAN without spin, by our plane-wave PAW DFT code, at 500 eV on a shifted 3×3×3 mesh. The formula's delta function is broadened to a half-width of 0.1 eV at 1/e of its height. The conductivity is averaged over the axes. The structure is VASP's relaxed one, with no thermal motion, so the temperature enters only by the Fermi function. Spin–orbit coupling, localisation beyond the cell, and a real sample's impurities, voids and surfaces are left out.", "known_error": "It narrowly missed our bar on 93 measured amorphous metals with under 40% of Mn, Fe and Co. It was about 10% low on average, and the root-mean-square error of the logarithm was 26% (32% among films), against 53% for one constant. By a split made afterwards, the 71 that are based on transition metals give 21% against 28%, with 83% of clearly different pairs in the right order, where our bar is 85%. All ten that measure over 300 µΩ cm came out at 0.4 to 0.7 of that. Only one of the 93 held nitrogen, and none was a boride or phosphide of an early transition metal.", "cautions": ["Some of these results are doubtful; see the notes after them."], "at_300_k_microohm_cm": 103.0, "at_other_broadenings_microohm_cm": {"0.05 eV": 102.0, "0.2 eV": 109.0, "0.4 eV": 128.0}, "notes_on_the_results": {"cautions": ["In this cell, the program found no broadening at which the conductivity is level at 300 K.", "Among the checked alloys that were calculated at 100 to 200 µΩ cm, one constant did as well as this method (22%), so a small difference from another such alloy may not be real."]}}, "density_of_states": {"method": "Our sums over the same levels, in r²SCAN without spin, by our plane-wave PAW DFT code, each broadened by exp(−x²/s²) with s = 0.15 eV, and counting both spins.", "known_error": "It wasn't checked against measurements. A measured Sommerfeld coefficient is larger than the bare one, by the electrons' coupling to vibrations and spins.", "at_the_fermi_level_per_ev_and_atom": 0.67}, "run_times": ["r²SCAN ground state and Kubo–Greenwood sums in our DFT code (100 atoms): 170 s on 16 vCPUs (AMD EPYC)."]}